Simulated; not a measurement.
{"material": "amorphous SiO₂/largely crystalline HfO₂ with an oxide layer of 50% In and 50% Zr", "family": "dipole layers between amorphous silica and largely crystalline hafnia", "design": {"dopant": "Zr", "codopant": "In", "share": 50}, "added_cations_1e14_per_cm2": {"In": 3.63, "Zr": 3.63}, "method": "Learned potentials made this structure. NEP89 quenched the two films, and PET-MAD relaxed them, and then, with every mass set to 25 u, melted the middle of the stack at 5000 K, held it at 3200 K for 4.5 ps, cooled it to 1400 K in 9 ps and then to 100 K, and relaxed it. r²SCAN at 500 eV (PAW, Γ point, dipole correction) then relaxed it for up to 12 steps, towards 0.12 eV/Å. Atoms tagged 0 stayed where the potentials put them, and those tagged 2 moved as one body. The undoped stacks' and crystalline oxides' values were calculated beforehand in the DFT code, with the same PAW files. A threshold shift is the vacuum step of a blank, which is the same stack with a layer of HfO₂, less this stack's.", "check_against_measurements": "This method missed its check: for six elements, differences between mean shifts were 0.32 V off, where 0.25 was allowed and predicting no change gives 0.44. That supports a large change's direction, and not its size. The other quantities are unchecked. No measured shift was compared for In. No measured shift was compared for Zr.", "limits": "There is no silicon channel, gate metal or fixed charge, and the layer was put at the interface by hand. The potentials have no explicit long-range electrostatics. PET-MAD's energies favour large dipoles more than r²SCAN's do, so it probably exaggerates differences between layers. The slab's free faces can set its gap. The melt's height is fixed by an assumed volume for each oxide, which the added thickness mostly repeats.", "note": "This is one small glass. Its step scatters from glass to glass by 0.6 to 1.2 V, depending on the layer, so only the mean of many is a prediction. A state's shares are as the DFT code divides it among the atoms, and another division would give other shares.", "zero_of_the_shifts": "The blank only adds HfO₂ to HfO₂, which should shift nothing, yet its vacuum step lies 0.26 ± 0.05 V from that of the stack with no layer, for an unknown cause. So the zero of these shifts is unsure by about that much, and those from the blank were mostly more negative than the measured ones. This layer's mean shift is negative from the blank and positive from the stack with no layer, so the calculation doesn't show which way it moves a threshold.", "threshold_shift_of_all_cells_V": {"mean": -0.121, "standard_error": 0.066, "cells": 128, "mean_from_the_stack_with_no_layer": 0.144}, "r2SCAN": {"vacuum_step_hafnia_less_silica_eV": -1.316, "slab_gap_eV": 3.384, "highest_filled_state_shares": {"Si": 0.0, "O": 0.96, "Hf": 0.04, "Zr": 0.0, "In": 0.0}, "lowest_empty_state_shares": {"Si": 0.04, "O": 0.53, "Hf": 0.02, "Zr": 0.03, "In": 0.38}, "threshold_shift_V": -0.462, "largest_force_left_eV_per_angstrom": 0.15, "dopants": {"In": {"effective_coordination_number": 4.84, "oxygen_bond_angstrom": 2.141, "share_of_its_oxygens_on_Si": 0.33, "share_of_its_oxygens_on_Hf": 0.56}, "Zr": {"effective_coordination_number": 5.04, "oxygen_bond_angstrom": 2.088, "share_of_its_oxygens_on_Si": 0.42, "share_of_its_oxygens_on_Hf": 0.42}}, "Si_O_Si_bridges": 43, "oxygens_on_one_Si": 10, "O_O_bonds": 0}, "structure_from_the_learned_potentials": {"cell_angstrom": [10.5, 10.5, 29.0], "elements": "Si O O Si O O O O O O O O O O Si O O O O Si O Si O Si O O O Si O O Si O Si Si O O O O O Si O O Si Si Si Si Si O O O O O O Si Si O O O Si Si Si Si O O O O O O Si Si O O O O O Hf O O Hf Hf O O O Hf Hf O Hf O Hf O O Hf O O O O O O O O O O Hf Hf O Hf O Hf Hf Hf O O Hf O O O O O O O O Hf O O O O O O Hf O O Hf O Hf Hf O Hf O Hf Hf Hf O O O O O Zr O O O Zr In O O In In O O In O O O Zr Zr O O", "tags": "0110000011001011011111110101001001100110111010111110011011000011000001101222211212122212221112222212212111211111211122111211212112221111222121221111111111111111111111", "positions_angstrom": [[5.218, 5.362, 7.965], [2.553, 7.916, 12.124], [8.056, 3.851, 9.183], [4.324, 3.213, 6.076], [1.137, 1.319, 5.892], [6.629, 0.207, 6.094], [0.399, 10.289, 8.046], [4.559, 6.758, 7.406], [3.781, 6.176, 13.712], [3.051, 3.289, 12.821], [2.836, 3.386, 5.434], [2.194, 7.564, 6.622], [1.132, 8.507, 9.826], [7.838, 1.337, 8.211], [0.819, 3.246, 9.193], [8.135, 6.386, 9.609], [4.456, 1.588, 6.204], [9.185, 9.207, 9.945], [6.315, 6.847, 11.612], [8.399, 0.874, 13.368], [5.555, 5.604, 9.515], [4.862, 9.383, 9.273], [4.751, 9.748, 10.845], [6.323, 2.197, 11.807], [0.028, 6.51, 5.473], [9.094, 0.415, 11.993], [10.154, 7.907, 7.627], [1.643, 8.992, 11.299], [5.563, 3.87, 5.2], [4.366, 4.037, 7.498], [1.805, 3.816, 11.944], [4.326, 9.26, 6.253], [7.028, 4.199, 5.902], [9.028, 5.127, 9.032], [0.264, 9.015, 12.145], [3.38, 8.829, 8.618], [7.637, 2.713, 6.11], [6.048, 8.211, 9.285], [4.846, 1.693, 11.338], [1.472, 2.885, 6.17], [4.228, 8.178, 16.478], [8.226, 8.451, 12.412], [6.569, 6.821, 10.028], [0.607, 7.782, 6.303], [0.017, 3.008, 14.195], [0.201, 0.11, 6.424], [9.277, 9.345, 11.591], [6.327, 3.715, 12.347], [0.404, 3.373, 12.662], [8.521, 10.112, 14.415], [3.814, 0.539, 13.372], [1.792, 2.91, 7.762], [9.182, 0.542, 6.113], [2.337, 6.596, 13.048], [8.388, 2.285, 9.391], [9.522, 5.233, 7.523], [7.45, 1.942, 10.664], [1.874, 3.2, 10.434], [10.381, 8.952, 8.859], [7.81, 1.194, 6.609], [5.103, 0.162, 6.646], [3.623, 8.076, 7.192], [0.029, 4.683, 9.598], [10.048, 2.19, 9.343], [5.194, 0.178, 8.254], [0.514, 9.245, 5.589], [6.644, 5.122, 7.197], [0.252, 3.848, 5.697], [9.777, 5.136, 5.936], [3.946, 0.365, 11.756], [0.113, 9.767, 20.19], [8.309, 4.967, 5.214], [9.32, 1.784, 17.504], [5.423, 8.412, 21.976], [5.424, 5.694, 21.791], [1.926, 6.948, 23.373], [1.925, 5.694, 21.791], [8.929, 6.772, 15.078], [9.027, 5.602, 19.683], [5.421, 1.692, 23.364], [7.159, 9.606, 20.127], [3.671, 0.4, 23.729], [3.716, 9.828, 20.156], [7.172, 9.53, 22.262], [0.173, 4.285, 22.279], [1.92, 3.168, 21.983], [3.574, 8.452, 18.445], [7.17, 2.84, 23.799], [8.92, 1.693, 23.367], [8.923, 3.171, 21.986], [6.863, 1.291, 13.083], [3.87, 3.129, 17.507], [6.868, 0.927, 16.639], [7.172, 8.094, 23.795], [1.916, 0.444, 21.778], [8.927, 5.699, 21.797], [8.92, 0.446, 21.778], [1.925, 8.415, 21.975], [0.229, 1.784, 19.727], [0.17, 2.839, 23.8], [5.421, 0.442, 21.777], [8.768, 7.211, 18.541], [3.673, 4.282, 22.271], [2.127, 0.85, 19.596], [0.221, 4.382, 20.025], [5.222, 5.384, 19.545], [3.674, 8.096, 23.794], [1.984, 5.795, 19.407], [7.348, 2.76, 17.551], [0.12, 3.278, 18.22], [7.165, 4.9, 20.201], [3.622, 6.984, 19.803], [5.424, 6.946, 23.374], [1.992, 2.536, 18.037], [5.363, 9.716, 18.17], [7.248, 1.639, 19.443], [7.17, 0.398, 23.734], [3.676, 5.651, 23.746], [3.838, 3.824, 15.569], [10.413, 8.403, 16.561], [5.668, 3.623, 18.346], [3.674, 9.531, 22.258], [9.174, 2.077, 14.134], [8.737, 4.208, 18.181], [7.174, 5.651, 23.752], [5.918, 6.983, 18.555], [8.924, 8.417, 21.984], [8.988, 9.766, 18.276], [9.057, 0.67, 19.714], [5.423, 3.167, 21.98], [0.181, 5.652, 23.754], [1.92, 1.692, 23.366], [0.324, 6.912, 19.912], [5.524, 0.53, 19.726], [7.19, 8.442, 18.363], [1.892, 7.346, 17.943], [0.175, 9.533, 22.26], [0.168, 0.398, 23.735], [8.926, 6.95, 23.38], [0.228, 8.462, 18.602], [7.172, 4.285, 22.277], [1.947, 9.852, 18.315], [3.671, 2.84, 23.795], [0.178, 8.095, 23.793], [10.066, 4.317, 15.064], [3.773, 5.251, 17.734], [0.276, 6.56, 15.97], [1.439, 6.734, 14.395], [4.123, 1.284, 16.203], [6.299, 6.211, 14.558], [7.414, 8.152, 14.221], [5.4, 5.428, 12.704], [3.506, 4.406, 20.136], [1.251, 2.204, 14.878], [4.371, 6.09, 15.824], [8.81, 10.494, 16.372], [1.865, 5.446, 12.006], [7.224, 8.778, 16.372], [8.021, 4.946, 14.988], [5.788, 9.215, 14.279], [3.991, 1.68, 19.19], [6.936, 3.589, 15.852], [5.368, 10.057, 16.01], [3.214, 2.158, 14.489], [2.406, 10.447, 11.283], [0.762, 5.135, 17.545]]}, "structure_after_r2SCAN": {"cell_angstrom": [10.5, 10.5, 29.0], "elements": "Si O O Si O O O O O O O O O O Si O O O O Si O Si O Si O O O Si O O Si O Si Si O O O O O Si O O Si Si Si Si Si O O O O O O Si Si O O O Si Si Si Si O O O O O O Si Si O O O O O Hf O O Hf Hf O O O Hf Hf O Hf O Hf O O Hf O O O O O O O O O O Hf Hf O Hf O Hf Hf Hf O O Hf O O O O O O O O Hf O O O O O O Hf O O Hf O Hf Hf O Hf O Hf Hf Hf O O O O O Zr O O O Zr In O O In In O O In O O O Zr Zr O O", "tags": "0110000011001011011111110101001001100110111010111110011011000011000001101222211212122212221112222212212111211111211122111211212112221111222121221111111111111111111111", "positions_angstrom": [[5.218, 5.362, 7.965], [2.374, 8.053, 12.14], [8.054, 3.851, 9.086], [4.324, 3.213, 6.076], [1.137, 1.319, 5.892], [6.629, 0.207, 6.094], [0.399, 10.289, 8.046], [4.559, 6.758, 7.406], [3.42, 6.196, 13.642], [3.175, 3.542, 12.637], [2.836, 3.386, 5.434], [2.194, 7.564, 6.622], [1.117, 8.551, 9.832], [7.838, 1.337, 8.211], [0.81, 3.239, 9.151], [8.085, 6.324, 9.696], [4.456, 1.588, 6.204], [9.088, 9.089, 9.77], [6.123, 6.664, 11.723], [8.188, 0.682, 13.088], [5.515, 5.572, 9.534], [4.86, 9.373, 9.264], [4.73, 9.805, 10.811], [6.254, 2.251, 11.74], [0.028, 6.51, 5.473], [8.641, 0.239, 11.622], [10.154, 7.907, 7.627], [1.537, 9.141, 11.285], [5.563, 3.87, 5.2], [4.366, 4.037, 7.498], [1.844, 3.915, 11.755], [4.326, 9.26, 6.253], [7.028, 4.199, 5.902], [9.017, 5.13, 9.029], [0.11, 9.243, 12.039], [3.38, 8.829, 8.618], [7.637, 2.713, 6.11], [6.015, 8.171, 9.395], [4.77, 1.8, 11.233], [1.472, 2.885, 6.17], [3.802, 8.045, 16.016], [8.152, 8.119, 12.027], [6.524, 6.769, 10.131], [0.607, 7.782, 6.303], [-0.107, 2.876, 13.881], [0.201, 0.11, 6.424], [9.11, 9.216, 11.396], [6.321, 3.769, 12.37], [0.481, 3.368, 12.447], [8.248, 9.836, 13.986], [3.839, 0.553, 13.273], [1.792, 2.91, 7.762], [9.182, 0.542, 6.113], [2.069, 6.643, 12.876], [8.383, 2.306, 9.364], [9.522, 5.233, 7.523], [7.395, 2.092, 10.626], [1.948, 3.2, 10.307], [10.381, 8.952, 8.859], [7.81, 1.194, 6.609], [5.103, 0.162, 6.646], [3.623, 8.076, 7.192], [0.015, 4.664, 9.593], [10.042, 2.186, 9.358], [5.194, 0.178, 8.254], [0.514, 9.245, 5.589], [6.644, 5.122, 7.197], [0.252, 3.848, 5.697], [9.777, 5.136, 5.936], [3.921, 0.43, 11.658], [-0.232, 9.44, 19.71], [8.309, 4.967, 5.214], [8.981, 1.401, 17.071], [5.064, 8.042, 21.492], [5.065, 5.323, 21.308], [1.567, 6.577, 22.89], [1.566, 5.324, 21.308], [8.466, 6.402, 14.503], [8.686, 5.26, 19.201], [5.062, 1.322, 22.881], [6.745, 9.197, 19.654], [3.312, 0.029, 23.246], [3.335, 9.492, 19.674], [6.813, 9.16, 21.778], [-0.186, 3.914, 21.796], [1.561, 2.797, 21.499], [3.177, 8.19, 17.994], [6.81, 2.469, 23.315], [8.56, 1.322, 22.884], [8.563, 2.8, 21.503], [6.691, 1.284, 12.978], [3.497, 2.908, 17.335], [6.544, 0.556, 16.186], [6.813, 7.724, 23.312], [1.557, 0.073, 21.295], [8.568, 5.328, 21.314], [8.56, 0.075, 21.295], [1.566, 8.044, 21.492], [-0.17, 1.465, 19.319], [-0.189, 2.468, 23.317], [5.062, 0.071, 21.294], [8.342, 6.828, 18.042], [3.313, 3.912, 21.788], [1.732, 0.526, 19.152], [-0.096, 4.054, 19.563], [4.868, 5.137, 19.109], [3.315, 7.725, 23.31], [1.636, 5.492, 18.947], [7.003, 2.416, 17.08], [-0.236, 2.923, 17.776], [6.8, 4.669, 19.727], [3.302, 6.7, 19.379], [5.064, 6.576, 22.891], [1.619, 2.155, 17.67], [5.011, 9.405, 17.7], [6.875, 1.281, 18.995], [6.81, 0.027, 23.251], [3.317, 5.28, 23.263], [3.75, 3.703, 15.365], [9.932, 8.073, 16.114], [5.366, 3.371, 17.908], [3.314, 9.16, 21.774], [9.195, 1.796, 13.684], [8.378, 3.797, 17.802], [6.814, 5.28, 23.268], [5.461, 6.584, 17.806], [8.564, 8.046, 21.5], [8.57, 9.384, 17.87], [8.688, 0.332, 19.248], [5.064, 2.796, 21.496], [-0.178, 5.281, 23.271], [1.56, 1.322, 22.882], [-0.07, 6.591, 19.442], [5.173, 0.185, 19.26], [6.778, 8.074, 17.839], [1.531, 7.06, 17.531], [-0.185, 9.162, 21.776], [-0.191, 0.027, 23.251], [8.566, 6.579, 22.896], [-0.151, 8.127, 18.14], [6.813, 3.914, 21.793], [1.546, 9.567, 17.83], [3.311, 2.47, 23.312], [-0.182, 7.725, 23.31], [9.679, 4.118, 14.64], [3.281, 4.998, 17.417], [-0.268, 6.195, 15.496], [0.922, 6.583, 13.995], [3.812, 1.151, 15.96], [5.882, 5.924, 14.329], [6.987, 7.767, 13.673], [4.831, 5.181, 12.554], [3.184, 4.029, 19.62], [1.129, 2.214, 14.686], [4.167, 5.941, 15.677], [8.495, 10.054, 15.952], [1.841, 5.542, 11.678], [6.828, 8.434, 15.874], [7.56, 4.543, 14.207], [5.474, 8.975, 13.779], [3.632, 1.383, 18.869], [6.774, 3.18, 15.365], [5.014, 9.818, 15.513], [3.1, 2.15, 14.333], [2.359, 10.561, 11.224], [0.347, 4.815, 17.102]]}, "run_times": ["melt and quench of 2 cells with the learned potential PET-MAD, 64 runs (166 atoms): 2,356 to 4,833 s each on 4 vCPUs (AMD EPYC, Intel Xeon).", "r²SCAN relaxation, 128 runs (166 atoms): 92 to 1,070 s each on 16 vCPUs (AMD EPYC, Intel Xeon).", "HSE06 single point, 4 runs (166 atoms): 469 to 972 s each on 16 vCPUs (AMD EPYC, Intel Xeon)."]}